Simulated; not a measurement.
{"film": "Ni2Si", "face": "δ-Ni₂Si(100)", "precursor": "Ni(EtCp)2", "co_reactants": ["SiH3CH3"], "abbreviations": {"EtCpH": "1-ethylcyclopentadiene, C7H10", "EtCp": "ethylcyclopentadienyl, C7H9"}, "about": "A calculated cycle of thermal atomic layer deposition (ALD), in growth on one face of the film itself, so it says nothing of nucleation on another material. Its values are calculated, and use a measurement only where they say so. The precursor and the process may never have been tried, and volatility wasn't calculated. * marks an adsorbed species, (g) a gas and (s) a solid. Formulas show which atoms are joined, and no multiple bonds.", "caveat": "In rev-vdW-DF2's tests of this slab with Cl, CO and an adatom, a finer k-mesh than the energies' moved an energy of adsorption by up to 0.007 eV (0.5%), a wider cell (where the site was the same) by 0.009 eV (0.7%), and more held layers by 0.07 eV (5.0%), where the percentages are of those energies' mean size. The film is taken to be this form of the crystal, though it may grow in another, or be amorphous.", "series": ["Thermal ALD on δ-Ni₂Si(100) with SiH3CH3, in which the metal's precursor changes", "Thermal ALD on δ-Ni₂Si(100) from Ni(EtCp)2, in which the co-reactant changes", "Thermal ALD from Ni(EtCp)2 and SiH3CH3, in which the film or its face changes"], "conditions": "Ni(EtCp)2 at 10 Pa for 2 s, then SiH3CH3 at 100 Pa for 10 s, each followed by 5 s in vacuum.", "method": {"slab": "The slab was cut from the crystal at rev-vdW-DF2's lattice (a = 5.016, b = 3.715, c = 7.040 Å), and is 6.9 Å thick, with its lowest 44% of atoms held and Ni outermost. In rev-vdW-DF2 it had the lowest surface energy, by only 1 to 3%, of 57 endings of 9 low-index faces that aren't polar, each in its smallest cell, at chemical potentials midway between those of the film's equilibria with its two neighbouring solids.", "dft": "Plane-wave PAW DFT in our DFT code. Each adsorbed fragment and each step was calculated alone on a slab about 11 to 14 Å wide. Learned potentials proposed poses and paths, and rev-vdW-DF2 gave the structures and the adsorbates' harmonic vibrations. r²SCAN+rVV10, optB88-vdW and RPBE are single points on those. optB88-vdW is close kin to rev-vdW-DF2, so their agreement shows little. RPBE has no dispersion, and can leave a molecule unbound on those structures, which acts as a false barrier to its landing, so its kinetics means little for bulky precursors.", "network": "The steps were listed by rule: the loss of each ligand, the scissions of small fragments, chosen transfers of H and of ligands, and the ways to volatile products. A step outside that list may be faster. A metal complex or silane that any of our cycles doses is taken only in the pose in which it lands, even where a step makes it on the face. Some have a form that is lower by 0.2 to about 2 eV, so such a step can be far too slow. A larger ligand breaks down only by the one or two routes that a rough search with the learned potential PET-MAD found easiest, and takes H in one order. That choice matters: for one Ru precursor, adding other cycles' carbon fragments cut the growth 7 to 600 times, and the precursor's own deposition thousands of times.", "rates": "Harmonic transition-state theory, on the adsorbates' own modes less a saddle's lowest, with those under 50 cm⁻¹ raised to that, and ideal gases with their full entropy. There's no tunnelling, and equivalent paths count once. Diffusion and a molecule's landing in its adsorbed state are assumed to have no barrier. An atom joins or leaves a solid, with no barrier, as a bare adatom. On a flat face a lone one usually lies well above the solid, so the last ligand may leave more easily at a real step or island. A metal atom can also do so with one of the face's O, as at a kink, and in a further run with one halogen. Either can give etching, which may or may not be real. Where DFT's layers of a compound film's own elements, or of Al or Zn, gather into islands, atoms also pass straight between those and the solids, which can speed etching as well as growth, though a step's values are a lone adatom's. Other atoms first have to leave theirs.", "simulation": "Our own mean-field rate equations, with 15 sites a nm² and nothing fitted to measurements, ran from the clean face for up to 100 cycles. Residues can go on building up for thousands, so even a growth that isn't marked as still changing may later fall, or stop. By-products never return, one with a metal, Si or B but no C or H leaves no faster than its vapour pressure in that functional allows (where it isn't also a reactant, and the calculated solids and 100 Pa of O2 can make it up; RPBE's is often many powers of ten above the others', and can give false etching), and the face keeps its structure. In a cycle, residues stay on top and block the face, and a solid that their chemical potentials favour is only noted. The precursor was also run by itself, on the steps that all its cycles on this face share, and once more with its metal's carbides, nitrides, oxides and phosphides free to grow and one atomic layer of the film within reach. Any carbon of its own can also become graphite, with no barrier, in a third such run, and in no other. In those three its own O, and its N except on a nitride, are crowded as its other fragments are. No other solid has a surface of its own, so the model can miss the growth of an oxide that ends a real window. The cycles ended sooner only where they repeated exactly, or were very slow to integrate. Any others are marked as still changing if their deposit varied by over 5% plus 0.005 atoms a nm² in the last 30, unless they swing. A swing's mean can depend on the time steps. The metal and each calculated compound of the film's two elements can grow, with no barrier to nucleation or to mixing, though a bare metal atom reaches a compound only through its pure solid, and one atomic layer of the earlier film can react in each cycle, or in the whole of a reactant's run by itself. Many windows rest on that depth. Si or B that nothing takes up stays adsorbed, so its dose limits itself by assumption. Bare foreign adatoms that are under 1e-20 a site name no solid, unless the face also holds islands of them, or bare carbon chains.", "crowding": "A fragment's binding weakens as in DFT's layers of it, or of one with the same two or more atoms other than H, and steeply beyond the densest, which a small cell can make too sharp for a large ligand. Any other, and NH3, is raised by the layer's spreading pressure times its van der Waals footprint, and if it's volatile by at most its binding. Any attraction in DFT's layers is left out, unless single atoms gather into islands. A gas with a calculated vapour pressure counts as volatile above 1e-4 Pa, a sharp switch that can itself start or stop the growth. Only this cycle's own layers lend their curves, so another cycle on this face may crowd the same fragment differently. A molecule that may lie on top of the layer takes almost no room, so one that evaporates slowly can pile up past a layer. A metal complex's saddle is raised as its reactants are, and any other by the mean of its two sides. There are no hydrogen bonds between unlike species, so NH3 and H2O are hindered too much. In 5678 of our rev-vdW-DF2 calculations of a fragment or a saddle in a layer of another, made after this rule was chosen, the mean rise was 0.52 eV, and 0.80 eV by this rule, whose mean error was 0.50 eV (77% of the rises' mean size). 40% of those layers were of O, CO, Cl or F, and 75% on pure metals. A full layer can jam, since a step's products need their whole size in it, which can give a false lack of growth. Growth can be very sensitive to those sizes: making one residue 7% smaller cut one cycle's a hundredfold, and giving fragments that differ only in H their own sizes, in place of one, moved some onsets by over 200 K, in several functionals alike. The model also assumes that H crowds only H, that bare metal atoms crowd only each other, that a co-reactant's own O, N, halogen, Si, B, Al or Zn species crowd only each other (but for O beside a halide or oxide precursor), and that all the rest crowd each other. In DFT's layers those groups do crowd each other. The assumption stands in for a real layer's defects and for reactions on top of it, so the groups' amounts can add up to more than a real face holds. One further run has a single group. Where a layer was calculated in two cells, and its lone fragment binds more strongly in the wider one than in the narrower, that gain is left out, as is any smaller repulsion."}, "checks_against_measurements": ["This model missed our pass mark against published processes (70% of each outcome right, and temperatures within 50 K, better than guessing their median and 75% in order). So did an earlier version, whose cases guided its changes. It ran at its own doses, on flat faces, and is fitted to no case, but wasn't built blind to any. Growth counted, self-limited or not, at any temperature that the paper tried, unless one foreign solid stayed favoured. The figures are rev-vdW-DF2's. Its new cases are too few for a pass. Of 6 processes that grew the metal, it grew it in 3, but all of those are just old cases with one more dose. In 6 that grew an oxide or a nitride, it grew no metal, but nothing else either. For 7 precursors, its temperatures of decomposition were a mean 219 K from the published ones (42% of the absolute temperature; +162 K with its sign), or 120 K (23%; +40 K) if their carbon can become graphite, against 85 K for guessing their median. Many of the published ones are only upper bounds, and one is disputed. On the old cases, which are no test of the changes, it grew the metal in 19 of the 24 that did (RPBE in 4, and rev-vdW-DF2 in 2 if every adsorbate crowds every other), and wrongly in 3 of the 11 that didn't. It was off by 78 K (16%; +58 K) in 18 lowest reported temperatures of growth, against 47 K for guessing, and by 267 K (50%; +255 K) in 8 of decomposition, or 126 K (24%; +37 K) with graphite, against 86 K. Temperatures outside 50 to 650 °C count as those ends, and without graphite 9 of the 15 precursors didn't decompose below 650 °C. Most of the processes that grew the metal burn the ligands of Ru, Rh or Ir, and none confirms the model's growth from a chloride, or of a silicide or an aluminide.", "Against the tabulated enthalpies of 26 whole reactions of 12 precursors (halides, carbonyls and RuO₄), for each molecule of precursor, the mean absolute error was 1.57 eV (47% of the mean size) in rev-vdW-DF2, 1.59 (47%) in r²SCAN+rVV10, 1.94 (57%) in optB88-vdW and 1.76 (52%) in RPBE. Every one was too far uphill in every method, so the methods' spread doesn't show this error. VASP repeated three of them in all but RPBE, and was a further 0.05 to 0.36 eV uphill (2% to 13% of the error). In rev-vdW-DF2, 93 differences between them of over 0.3 eV (5.1 on average) were 15% off, and 95% had the right sign. So rev-vdW-DF2 missed our pass mark (0.5 eV and 15%). For 3 that burn two precursors' ligands, the mean absolute error was 5.53 eV (8.9% of the mean size) in rev-vdW-DF2, 4.46 (7.1%) in r²SCAN+rVV10, 5.67 (9.1%) in optB88-vdW and 4.88 (7.8%) in RPBE. So rev-vdW-DF2 missed our pass mark (the same).", "Against 15 barriers of small molecules on Ru, Rh, Ir and NiAl, derived from measurements (three are those of functionals that match molecular beams, one of them RPBE), the mean absolute error was 0.41 eV (46% of the mean size) in rev-vdW-DF2, 0.50 (55%) in r²SCAN+rVV10, 0.35 (39%) in optB88-vdW and 0.16 (18%) in RPBE. On average rev-vdW-DF2 put the 7 from the gas 0.56 eV (77%) too low, the 5 splittings on the surface 0.29 eV (31%) too low and the 3 recombinations 0.28 eV (22%) too high. In rev-vdW-DF2, 29 differences between them of over 0.2 eV (0.87 on average) were 58% off, and 86% had the right sign. So rev-vdW-DF2 missed our pass mark (0.2 eV and 25%, with differences under 50% off and 85% right in sign). RPBE met it. Trends between faces are barely tested. No measured case had a halogen, a precursor or a large ligand, or was on Mo or a silicide.", "Against 9 binding energies of H, O and small molecules on Ru, Rh and Ir, derived from measurements, the mean absolute error was 0.33 eV (29% of the mean size) in rev-vdW-DF2, 0.49 (43%) in r²SCAN+rVV10, 0.33 (29%) in optB88-vdW and 0.29 (25%) in RPBE. In rev-vdW-DF2, all of them were too strong. RPBE's error is mostly that of NH₃ and two alkanes, which it binds too weakly or not at all. In rev-vdW-DF2, 7 differences between them of over 0.2 eV (0.61 on average) were 25% off, and 100% had the right sign. So rev-vdW-DF2 missed our pass mark (0.2 eV and 25%, with differences under 50% off and 85% right in sign). Trends between faces are barely tested. No measured case had a halogen, a precursor or a large ligand, or was on Mo or a compound."], "this_network": {"fragments": 62, "steps": {"with a saddle": 81, "with an estimated top": 2}, "layers": 11}, "how_steps_are_given": "Each functional's list is the reaction energy and the barrier (electronic, in eV), and log10 of the rate constant per second at 200, 300 and 400 °C. All are for the bare face, and count from reactants that lie apart, so crowding changes them. A rate is the constant times each reactant's coverage, and a landing's is for one site at its dose's pressure. The bonds and the prefactor are rev-vdW-DF2's, and the prefactor goes with the electronic barrier at 300 °C. The lists of fastest steps rank only scissions, chosen transfers and desorption, and not additions or most other reverse steps, which may be faster.", "cycle": {"simulation": "rev-vdW-DF2's at 600 °C", "outcome": "self-limited growth, off the film's composition, with solid C favoured; a dose converts or removes nearly all of the main solid within reach, so the amounts may depend on that assumed depth", "its mean cycle's balance for each Ni atom, to two figures, without traces but with side reactions, which an endless supply of gas can make huge": "Ni(EtCp)2(g) + 2 SiH3CH3(g) → NiSi2(s) + 1.9 cyclo[C(CCH2)CHCHCHCH](g) + 0.64 C2H2(g) + 6.4 H2(g) + 1.4 CH3(g) + 0.084 CH4(g)", "route": "One closed route along that cycle's net flows, for one unit of NiSi2. Others run beside it, so its net reaction needn't be the balance.", "net": {"reaction": "Ni(EtCp)2(g) + 2 SiH3CH3(g) → NiSi2(s) + 2 cyclo[C(CCH2)CHCHCHCH](g) + 6 H2(g) + 2 CH3(g)", "electronic energy, and free energy at 200, 300 and 400 °C with each gas at 1 bar, in eV": {"rev-vdW-DF2": [8.24, 2.8, 1.9, 0.98], "r²SCAN+rVV10": [8.94, 3.51, 2.6, 1.68], "optB88-vdW": [8.34, 2.91, 2.0, 1.08], "RPBE": [7.81, 2.38, 1.47]}, "by_other_methods": {"about": "Enthalpy at 298 K, partly from measurement. The gases and the solid's free atoms are in each method, in Gaussians, with rev-vdW-DF2's vibrations. The atoms condense by their elements' measured enthalpies of sublimation (CRC Handbook, 2000), and a compound forms from its elements in rev-vdW-DF2. It has no spin–orbit coupling, whose lowering of a heavy atom would put deposition further downhill. No rate or simulation uses it. Against the tabulated enthalpies of 12 reductions of gaseous halides and oxides by H₂, the mean absolute error was 0.46 eV (20% of the mean size) in ωB97M-V, 0.55 (23%) in ωB97M(2) and 0.35 (15%) in CCSD(T). So ωB97M-V missed our pass mark (0.5 eV and 15%). On the 26 reactions by which the slabs' methods were checked, the mean absolute error was 0.72 eV (21% of the mean size) in ωB97M-V, 0.85 (25%) in ωB97M(2) and 0.32 (9.4%) in CCSD(T). On the 3 that burn ligands, the mean absolute error was 1.68 eV (2.7% of the mean size) in ωB97M-V, 1.68 (2.7%) in ωB97M(2) and 0.32 (2.1%) in CCSD(T) (on the 1 that gave a value). No scored case had Rh or Ir. The double hybrid ωB97M(2) can break down on Ni and Co complexes: it gives 4.0 eV for Ni(CO)4 → Ni + 4 CO, over twice CCSD(T)'s 1.9. No scored case had Co.", "enthalpy_at_25_°C_eV": {"ωB97M-V": 8.12, "ωB97M(2)": 9.06}}}, "doses": [{"dose": "Ni(EtCp)2", "sum": "Ni(EtCp)2(g) + Si* → NiSi(s) + 2 cyclo[C(CCH2)CHCHCHCH](g) + 3 H2(g)", "steps": [{"step": "Ni(EtCp)2(g) → Ni(EtCp)2*", "rev-vdW-DF2": [-2.1, 0.0, 3.7, 3.7, 3.6], "r²SCAN+rVV10": [-2.01, 0.0, 3.7, 3.7, 3.6], "optB88-vdW": [-2.1, 0.0, 3.7, 3.7, 3.6], "RPBE": [-0.35, 0.0, 0.2, -0.3, -0.6]}, {"step": "Ni(EtCp)2* → Ni(cyclo[C(CHCH3)CHCHCHCH])(EtCp)* + H*", "rev-vdW-DF2": [-2.4, 0.61, 7.2, 8.1, 8.8], "r²SCAN+rVV10": [-2.62, 0.62, 7.2, 8.1, 8.8], "optB88-vdW": [-2.1, 0.68, 6.5, 7.6, 8.3], "RPBE": [-1.24, 0.57, 7.6, 8.5, 9.1], "bonds_at_the_saddle": "C–H 1.54 Å", "log10_prefactor": 13.5}, {"step": "Ni(cyclo[C(CHCH3)CHCHCHCH])(EtCp)* → Ni(EtCp)* + cyclo[C(CHCH3)CHCHCHCH]*", "rev-vdW-DF2": [-0.22, 7.1, 8.1, 8.8], "r²SCAN+rVV10": [-0.23, 0.54, 7.2, 8.2, 8.8], "optB88-vdW": [-0.23, 0.56, 7.0, 8.0, 8.7], "RPBE": [-0.38, 0.69, 5.6, 6.8, 7.7], "bonds_at_the_saddle": "Ni–C 2.34 Å", "log10_prefactor": 12.9}, {"step": "Ni(EtCp)* → Ni(cyclo[C(CHCH3)CHCHCHCH])* + H*", "rev-vdW-DF2": [-0.26, 0.24, 11.2, 11.5, 11.7], "r²SCAN+rVV10": [-0.21, 0.28, 10.7, 11.1, 11.4], "optB88-vdW": [-0.26, 0.27, 10.8, 11.2, 11.5], "RPBE": [-0.14, 0.32, 10.2, 10.7, 11.0], "bonds_at_the_saddle": "C–H 1.55 Å", "log10_prefactor": 13.5}, {"step": "Ni(cyclo[C(CHCH3)CHCHCHCH])* → Ni* + cyclo[C(CHCH3)CHCHCHCH]*", "rev-vdW-DF2": [0.54, 0.96, 3.2, 4.9, 6.2], "r²SCAN+rVV10": [0.65, 1.02, 2.5, 4.4, 5.7], "optB88-vdW": [0.52, 0.91, 3.7, 5.4, 6.6], "RPBE": [0.48, 0.91, 3.8, 5.4, 6.6], "bonds_at_the_saddle": "Ni–C 2.69 Å", "log10_prefactor": 13.4}, {"step": "cyclo[C(CHCH3)CHCHCHCH]* → cyclo[C(CHCH2)CHCHCHCH]* + H*", "times": "2", "rev-vdW-DF2": [0.17, 0.73, 6.0, 7.1, 8.0], "r²SCAN+rVV10": [0.15, 0.69, 6.4, 7.5, 8.3], "optB88-vdW": [0.19, 0.78, 5.4, 6.7, 7.6], "RPBE": [0.21, 0.81, 5.1, 6.4, 7.4], "bonds_at_the_saddle": "C–H 1.63 Å", "log10_prefactor": 13.6}, {"step": "cyclo[C(CHCH2)CHCHCHCH]* → cyclo[C(CCH2)CHCHCHCH]* + H*", "times": "2", "rev-vdW-DF2": [0.89, 1.1, 2.6, 4.4, 5.7], "r²SCAN+rVV10": [0.88, 1.1, 2.6, 4.4, 5.7], "optB88-vdW": [1.02, 1.2, 1.5, 3.5, 4.9], "RPBE": [0.99, 1.29, 0.6, 2.7, 4.3], "bonds_at_the_saddle": "C–H 1.96 Å", "log10_prefactor": 14.0}, {"step": "cyclo[C(CCH2)CHCHCHCH]* → cyclo[C(CCH2)CHCHCHCH](g)", "times": "2", "rev-vdW-DF2": [3.0, 3.0, -12.3, -6.8, -3.0], "r²SCAN+rVV10": [3.34, 3.34, -15.9, -9.8, -5.6], "optB88-vdW": [2.8, 2.8, -10.2, -5.1, -1.6], "RPBE": [1.36, 1.36, 5.2, 7.6, 9.3], "log10_prefactor": 19.5}, {"step": "2 H* → H2*", "times": "3", "rev-vdW-DF2": [-0.04, 0.4, 9.3, 10.1, 10.7], "r²SCAN+rVV10": [-0.05, 0.37, 9.7, 10.4, 10.9], "optB88-vdW": [-0.09, 0.4, 9.4, 10.2, 10.7], "RPBE": [-0.01, 0.47, 8.7, 9.6, 10.2], "bonds_at_the_saddle": "H–H 1.59 Å", "log10_prefactor": 13.7}, {"step": "H2* → H2(g)", "times": "3", "rev-vdW-DF2": [0.58, 0.58, 9.0, 9.9, 10.6], "r²SCAN+rVV10": [0.73, 0.73, 7.4, 8.6, 9.5], "optB88-vdW": [0.52, 0.52, 9.7, 10.5, 11.1], "RPBE": [0.37, 0.37, 11.2, 11.7, 12.1], "log10_prefactor": 15.0}, {"step": "Ni* → Ni(s)", "reaction_energy_eV": {"rev-vdW-DF2": -0.06, "r²SCAN+rVV10": -0.2, "optB88-vdW": -0.02, "RPBE": 0.08}}, {"step": "Ni(s) + Si* → NiSi(s)", "reaction_energy_eV": {"rev-vdW-DF2": -0.54, "r²SCAN+rVV10": -0.59, "optB88-vdW": -0.5, "RPBE": -0.42}}]}, {"dose": "SiH3CH3", "sum": "NiSi(s) + 2 SiH3CH3(g) → NiSi2(s) + 3 H2(g) + 2 CH3(g) + Si*", "steps": [{"step": "SiH3CH3(g) → SiH3CH3*", "times": "2", "rev-vdW-DF2": [-1.8, 0.0, 5.1, 5.0, 5.0], "r²SCAN+rVV10": [-2.1, 0.0, 5.1, 5.0, 5.0], "optB88-vdW": [-1.67, 0.0, 5.1, 5.0, 5.0], "RPBE": [-1.05, 0.0, 5.1, 5.0, 5.0]}, {"step": "SiH3CH3* → SiH2CH3* + H*", "times": "2", "rev-vdW-DF2": [-0.46, 0.19, 11.5, 11.9, 12.1], "r²SCAN+rVV10": [0.22, 11.2, 11.6, 11.8], "optB88-vdW": [-0.32, 0.21, 11.3, 11.6, 11.9], "RPBE": [-0.39, 0.17, 11.7, 12.0, 12.2], "bonds_at_the_saddle": "Si–H 2.19 Å", "log10_prefactor": 13.5}, {"step": "SiH2CH3* → SiHCH3* + H*", "times": "2", "rev-vdW-DF2": [0.37, 0.37, 9.8, 10.5, 11.0], "r²SCAN+rVV10": [0.42, 0.42, 9.3, 10.1, 10.6], "optB88-vdW": [0.39, 0.39, 9.5, 10.3, 10.7], "RPBE": [0.34, 0.34, 10.1, 10.7, 11.1], "bonds_at_the_saddle": "Si–H 2.38 Å", "log10_prefactor": 13.7}, {"step": "SiHCH3* → SiCH3* + H*", "times": "2", "rev-vdW-DF2": [0.05, 0.3, 10.7, 11.2, 11.6], "r²SCAN+rVV10": [0.06, 0.33, 10.3, 10.9, 11.3], "optB88-vdW": [0.08, 0.33, 10.4, 10.9, 11.3], "RPBE": [-0.04, 0.27, 11.0, 11.5, 11.8], "bonds_at_the_saddle": "Si–H 2.33 Å", "log10_prefactor": 13.8}, {"step": "SiCH3* → CH3* + Si*", "times": "2", "rev-vdW-DF2": [0.39, 0.92, 3.4, 5.0, 6.2], "r²SCAN+rVV10": [0.52, 1.13, 1.1, 3.2, 4.6], "optB88-vdW": [0.4, 0.92, 3.4, 5.1, 6.2], "RPBE": [0.49, 0.94, 3.1, 4.9, 6.0], "bonds_at_the_saddle": "C–Si 2.45 Å", "log10_prefactor": 13.1}, {"step": "NiSi(s) + Si* → NiSi2(s)", "reaction_energy_eV": {"rev-vdW-DF2": 0.44, "r²SCAN+rVV10": 0.28, "optB88-vdW": 0.45, "RPBE": 0.49}}, {"step": "CH3* → CH3(g)", "times": "2", "rev-vdW-DF2": [2.18, 2.18, -5.4, -1.6, 1.1], "r²SCAN+rVV10": [2.15, 2.15, -5.1, -1.3, 1.3], "optB88-vdW": [2.11, 2.11, -4.6, -0.9, 1.7], "RPBE": [1.64, 1.64, 0.4, 3.2, 5.2], "log10_prefactor": 17.6}, {"step": "2 H* → H2*", "times": "3", "values": "as above"}, {"step": "H2* → H2(g)", "times": "3", "values": "as above"}]}]}, "competing_reactions": {"fastest_steps_of_each_reactant_and_ligand": {"Ni(EtCp)2*": [{"step": "Ni(EtCp)2* → Ni(cyclo[C(CHCH3)CHCHCHCH])(EtCp)* + H*", "values": "as above"}, {"step": "Ni(EtCp)2* → Ni(EtCp)* + (EtCp)*", "note": "Its top isn't a converged saddle, but is held where a learned potential's was.", "rev-vdW-DF2": [-2.55, 0.74, 5.6, 6.7, 7.5], "r²SCAN+rVV10": [-2.76, 0.74, 5.5, 6.6, 7.5], "optB88-vdW": [-2.36, 0.83, 4.7, 5.9, 6.8], "RPBE": [-1.74, 1.31, -0.5, 1.6, 3.2], "log10_prefactor": 13.2}, {"step": "Ni(EtCp)2* + H* → Ni(EtCp)* + EtCpH*", "note": "Its top isn't a converged saddle, but is held where a learned potential's was.", "rev-vdW-DF2": [-2.79, 3.0, 4.7, 5.9], "r²SCAN+rVV10": [-2.98, 0.92, 3.5, 5.1, 6.2], "optB88-vdW": [-2.66, 1.03, 2.3, 4.1, 5.4], "RPBE": [-1.97, 1.28, -0.3, 1.9, 3.5], "log10_prefactor": 13.2}, {"step": "Ni(EtCp)2* → Ni(EtCp)2(g)", "rev-vdW-DF2": [2.1, 2.1, -2.2, 1.6, 4.2], "r²SCAN+rVV10": [2.01, 2.01, -1.2, 2.4, 5.0], "optB88-vdW": [2.1, 2.1, -2.1, 1.6, 4.3], "RPBE": [0.35, 0.35, 13.0, 13.1, 13.1], "log10_prefactor": 20.1}], "SiH3CH3*": [{"step": "SiH3CH3* → SiH2CH3* + H*", "values": "as above"}, {"step": "SiH3CH3* → SiH3* + CH3*", "rev-vdW-DF2": [-0.04, 0.93, 3.2, 4.8, 6.0], "r²SCAN+rVV10": [-0.16, 0.93, 3.1, 4.8, 6.0], "optB88-vdW": [0.1, 0.99, 2.5, 4.3, 5.5], "RPBE": [0.16, 1.12, 1.2, 3.2, 4.6], "bonds_at_the_saddle": "C–Si 3.36 Å", "log10_prefactor": 13.0}, {"step": "SiH3CH3* → SiH3CH3(g)", "rev-vdW-DF2": [1.8, 1.8, -2.4, 0.9, 3.1], "r²SCAN+rVV10": [2.1, 2.1, -5.6, -1.8, 0.9], "optB88-vdW": [1.67, 1.67, -1.0, 2.0, 4.1], "RPBE": [1.05, 1.05, 5.6, 7.5, 8.7], "log10_prefactor": 16.7}], "(EtCp)*": [{"step": "(EtCp)* → cyclo[C(CHCH3)CHCHCHCH]* + H*", "rev-vdW-DF2": [-0.07, 8.4, 9.2, 9.7], "r²SCAN+rVV10": [-0.08, 0.54, 8.5, 9.3, 9.8], "optB88-vdW": [0.04, 0.67, 7.2, 8.2, 8.9], "RPBE": [0.12, 0.76, 6.1, 7.3, 8.1], "bonds_at_the_saddle": "C–H 1.67 Å", "log10_prefactor": 14.0}]}, "the_precursor_alone": {"about": "One dose and purge of the precursor on the clean face at 400 °C, in rev-vdW-DF2's simulation.", "gases_given_off_less_taken_up_per_nm2": {"H2(g)": 210, "cyclo[C(CCH2)CHCHCHCH](g)": 140, "Ni(EtCp)2(g)": -71, "cyclo[C(CHCH3)CHCHCHCH](g)": 2.8, "C2H2(g)": 0.036, "CH3CCH(g)": 0.0056}, "left_on_each_nm2": {"Ni*": 3.9, "cyclo[C(C)CHCHCHCH]*": 2.5, "CHCC*": 0.48, "C2*": 0.24, "CHCHC*": 0.087}, "one_of_its_routes": "Ni(EtCp)2(g) → Ni(s) + 2 cyclo[C(CCH2)CHCHCHCH](g) + 3 H2(g)", "steps": [{"step": "Ni(EtCp)2(g) → Ni(EtCp)2*", "values": "as above"}, {"step": "Ni(EtCp)2* → Ni(cyclo[C(CHCH3)CHCHCHCH])(EtCp)* + H*", "values": "as above"}, {"step": "Ni(cyclo[C(CHCH3)CHCHCHCH])(EtCp)* → Ni(EtCp)* + cyclo[C(CHCH3)CHCHCHCH]*", "values": "as above"}, {"step": "Ni(EtCp)* → Ni(cyclo[C(CHCH3)CHCHCHCH])* + H*", "values": "as above"}, {"step": "Ni(cyclo[C(CHCH3)CHCHCHCH])* → Ni* + cyclo[C(CHCH3)CHCHCHCH]*", "values": "as above"}, {"step": "cyclo[C(CHCH3)CHCHCHCH]* → cyclo[C(CHCH2)CHCHCHCH]* + H*", "times": "2", "values": "as above"}, {"step": "cyclo[C(CHCH2)CHCHCHCH]* → cyclo[C(CCH2)CHCHCHCH]* + H*", "times": "2", "values": "as above"}, {"step": "cyclo[C(CCH2)CHCHCHCH]* → cyclo[C(CCH2)CHCHCHCH](g)", "times": "2", "values": "as above"}, {"step": "2 H* → H2*", "times": "3", "values": "as above"}, {"step": "H2* → H2(g)", "times": "3", "values": "as above"}, {"step": "Ni* → Ni(s)", "values": "as above"}]}, "by_thermodynamics": {"about": "Each reactant's most favourable overall reaction by itself or with the film, whatever its rate, among the calculated solids and this network's gases, by rev-vdW-DF2's free energy at 300 °C.", "Ni(EtCp)2": {"reaction": "12/7 Ni2Si(s) + Ni(EtCp)2(g) → 1/7 Ni31Si12(s) + 19/2 C(s) + 9/2 CH4(g)", "electronic energy, and free energy at 200, 300 and 400 °C with each gas at 1 bar, in eV": {"rev-vdW-DF2": [-5.95, -8.02, -8.39, -8.75], "r²SCAN+rVV10": [-5.75, -7.82, -8.19, -8.55], "optB88-vdW": [-6.09, -8.16, -8.53, -8.89], "RPBE": [-5.02, -7.09, -7.47, -7.82]}, "agreement": "The functionals agree on the sign at 300 °C, where they differ by up to 1.06 eV, or 13% of its mean size."}, "SiH3CH3": {"reaction": "SiH3CH3(g) → SiC(s) + 3 H2(g)", "electronic energy, and free energy at 200, 300 and 400 °C with each gas at 1 bar, in eV": {"rev-vdW-DF2": [-0.01, -1.2, -1.38, -1.57], "r²SCAN+rVV10": [0.08, -1.11, -1.29, -1.48], "optB88-vdW": [0.03, -1.17, -1.35, -1.53], "RPBE": [0.6, -0.59, -0.77, -0.96]}, "agreement": "The functionals agree on the sign at 300 °C, where they differ by up to 0.61 eV, or 51% of its mean size."}}, "decomposition_in_the_gas": {"method": "Single points in Gaussian bases in our DFT code, on PBE0-D3(BJ) structures, for the single steps that a search with the learned potential OrbMol-v2 found likeliest. Saddles have transition-state theory's rates, and bonds that break without one a ceiling, from rejoining at every collision. The rates are for 10 Pa of the vapour in 100 Pa of N2, and are forward ones alone, so less is lost where the products rejoin. Surfaces, chains and routes of several steps aren't counted, and can be far faster. Against 5 measured rates of silanes' and aluminium alkyls' eliminations at high pressure, the rates were off by a mean factor of 18.1 in ωB97M-V, 19.8 in PBE0-D3(BJ) and 86.0 in r²SCAN-D4. As free-energy barriers, in ωB97M-V, 8 differences between them of over 0.2 eV (0.68 on average) were 29% off, and 100% had the right sign. So ωB97M-V missed our pass mark (tenfold, with differences under 50% off and 85% right in sign). No transition metal's rate was checked, nor the slowing at low pressure. These rates aren't in the simulation.", "Ni(EtCp)2": {"fastest_at_400_°C": "Ni(EtCp)2 → NiH(EtCp) + cyclo[C(CHCH3)CHCHCHCH]", "log10 of a ceiling on the calculated channels' forward rate per second at 200, 300 and 400 °C": {"ωB97M-V": [-12.8, -8.1, -4.6], "PBE0-D3(BJ)": [-11.4, -7.0, -3.7], "r²SCAN-D4": [-8.5, -4.0, -0.8], "ωB97M(2)": [-11.2, -6.0, -2.4]}}, "SiH3CH3": {"fastest_at_400_°C": "SiH3CH3 → SiHCH3 + H2", "doubts": ["This molecule is one of the check's. At 915 °C and high pressure, ωB97M-V's rate for single molecules is 1.8 times too slow."], "log10 of the calculated channels' forward rate per second at 200, 300 and 400 °C": {"ωB97M-V": [-14.1, -9.2, -5.7], "PBE0-D3(BJ)": [-12.9, -8.2, -4.9], "r²SCAN-D4": [-12.6, -7.9, -4.7], "ωB97M(2)": [-15.1, -10.0, -6.4], "CCSD(T)": [-14.6, -9.5, -6.0]}}}}, "simulated_growth": {"about": "Simulated every 25 °C. Growth is the metal's atoms a nm² in the last cycle, and counts from 0.15. It's unlimited, as in chemical vapour deposition, if it's over 30 or if a dose of the precursor by itself still deposits over a quarter as much after 200 to 1,900 s of it, on the shared steps, which lack any traps or routes that this cycle's add. That deposit may then still be changing, by tenfold or more. What one reactant deposits otherwise is named at about that share, and etching is a net loss of the metal. Such rates assume an endless supply of gas. Self-limited growth needn't be saturated, since the cycle may clear the residues that stop a reactant by itself. A window is where growth is self-limited, the metal's share of the deposit is within 9 at.% of the film's, the precursor doesn't go on depositing with its residues, and no foreign solid is named. One is named only if it's favoured at the end of every dose (in unlimited growth, of the precursor's), among the elements and the incomplete set of compounds, nearly all binary, that were calculated. The face also has to hold over one atom a nm² of each of its foreign elements, even if only in whole ligands, so a solid may be favoured within a window too. Of several, the one that gains most for each of its atoms is named, though another may be more stable. All four functionals put every checked deposition from a halide, a carbonyl or RuO4 too far uphill, by about half of its enthalpy's mean size, so a lack of growth, or etching, may be false even where they agree.", "doubt": "Any metal from the precursor by itself grows at this compound face's rates, though it would soon cover the face, so such growth may be false. The precursor's carbon has no sink in the model's main runs, so any that stays shuts the face, and limits the growth by assumption. A lack of deposition by the precursor alone, or a window's upper end, is therefore no sign that it's stable. In the other limit, if its carbon can also become graphite with no barrier, which may be too easy, the precursor alone first goes on depositing at 225 °C in rev-vdW-DF2. Only bare C atoms and chains become graphite, so any other fragments can jam the face, and delay that by over 100 K. Near or below the simulated amounts of Si*, DFT's layers rebuild the face or react, so their saturation is unsure, and a real face may go on reacting.", "rev-vdW-DF2": {"outcomes": {"50 to 250 °C": "no growth of Ni2Si, with solid C favoured", "275 °C": "no growth of Ni2Si, with solid C favoured; the precursor by itself deposits more if its residues can form Ni3C (which is unstable to its elements at 300 °C, and so stands for an impure film)", "300 to 450 °C": "no growth of Ni2Si, with solid C favoured", "475 to 575 °C": "no growth of Ni2Si, with solid C favoured; the precursor by itself deposits more if its residues can form Ni3C (which is unstable to its elements at 300 °C, and so stands for an impure film)", "600 to 625 °C": "self-limited growth, off the film's composition, with solid C favoured; a dose converts or removes nearly all of the main solid within reach, so the amounts may depend on that assumed depth", "650 °C": "unlimited growth, off the film's composition, with solid C favoured; a dose converts or removes nearly all of the main solid within reach, so the amounts may depend on that assumed depth"}, "°C": [100, 150, 200, 250, 300, 350, 400], "Ni in a cycle": [0, 0.03, 0.026, 0.023, 0, 0, 0], "Si in a cycle": [0.0074, 0.06, 0.052, 0.046, 0.0098, 0, 0], "Ni from the precursor alone, with no sink for its carbon": [0, 0.02, 0.13, 0.64, 0.35, 1.6, 0.48], "Ni from the precursor alone, if its residues can form solids, and its carbon graphite, with no barrier": [0, 0.02, 0.13, 0.7, 0.17, 1.5, 8.3], "still_changing_in_the_last_cycle": "150 to 325 °C", "earlier_cycles_that_did_grow_where_the_last_doesn't,_if_ten_or_more": {"200 °C": 22, "225 °C": 33, "250 °C": 23, "275 °C": 16, "300 °C": 48, "325 °C": 39, "350 °C": 21}, "where_the_layer_swings_from_cycle_to_cycle_so_that_the_last_ones'_mean_is_given": "600 to 625 °C", "C left in broken ligands by its first dose": [17, 18, 16, 15, 14, 15, 17], "at_400_°C_where_the_cycles_give_no_growth": {"left_on_each_nm2": {"Si*": 16, "cyclo[CCCHCHCH]*": 3.7, "CHCC*": 0.54, "C2*": 0.19}}}, "r²SCAN+rVV10": {"outcomes": {"50 °C": "no growth of Ni2Si, with solid C favoured", "75 to 150 °C": "no growth of Ni2Si, with solid SiC favoured", "175 to 400 °C": "no growth of Ni2Si, with solid C favoured", "425 to 650 °C": "no growth of Ni2Si, with solid SiC favoured"}, "°C": [100, 150, 200, 250, 300, 350, 400], "Ni in a cycle": [0, 0, 0, 0, 0, 0, 0], "Si in a cycle": [0, 0, 0.0057, 0, 0, 0, 0.0074], "Ni from the precursor alone, with no sink for its carbon": [0.0061, 0, 0, 0.021, 0, 0, 0], "Ni from the precursor alone, if its residues can form solids, and its carbon graphite, with no barrier": [0.0061, 0, 0, 0.024, 0, 0, 0], "C left in broken ligands by its first dose": [16, 16, 16, 16, 16, 18, 18], "at_400_°C_where_the_cycles_give_no_growth": {"left_on_each_nm2": {"Si*": 16, "CHCC*": 2.2, "cyclo[CCCHCHCH]*": 1.9, "CHCHC*": 0.64}, "most_limiting_step": "None was confirmed. Making Ni(EtCp)2* → Ni(cyclo[C(CHCH3)CHCHCHCH])(EtCp)* + H* ten times faster both ways raises the growth a few cycles later from 0.0035 to 0.013, the most of 2 tried that pile up no residue, but that gain fades. Over the last 20 of 200 more cycles the mean growth is 0.0003 with that haste, and 8.2e-05 without. No other step was followed so long."}}, "optB88-vdW": {"outcomes": {"50 to 200 °C": "no growth of Ni2Si, with solid C favoured", "225 °C": "unlimited growth, off the film's composition, with solid C favoured", "250 to 450 °C": "no growth of Ni2Si, with solid C favoured", "475 to 650 °C": "no growth of Ni2Si, with solid C favoured; the precursor by itself deposits more if its residues can form Ni3C (which is unstable to its elements at 300 °C, and so stands for an impure film)"}, "°C": [100, 150, 200, 250, 300, 350, 400], "Ni in a cycle": [0, 0.018, 0.12, 0.14, 0, 0, 0], "Si in a cycle": [0.007, 0.036, 0.25, 0.27, 0, 0, 0], "Ni from the precursor alone, with no sink for its carbon": [0, 0, 0.13, 1.1, 4.0, 2.6, 26], "Ni from the precursor alone, if its residues can form solids, and its carbon graphite, with no barrier": [0, 0, 0.13, 1.1, 4.2, 3.0, 38], "still_changing_in_the_last_cycle": "200 to 275 °C", "earlier_cycles_that_did_grow_where_the_last_doesn't,_if_ten_or_more": {"200 °C": 54, "250 °C": 98, "275 °C": 56, "300 °C": 30, "325 °C": 18}, "C left in broken ligands by its first dose": [18, 18, 18, 16, 14, 14, 12], "at_200_°C_where_the_cycles_give_no_growth": {"left_on_each_nm2": {"Si*": 15, "cyclo[C(CHCH2)CHCHCHCH]*": 1.3, "CHCC*": 1.2, "cyclo[CCCHCHCH]*": 0.88}, "most_limiting_step": "None was confirmed. Making cyclo[C(CHCH3)CHCHCHCH]* → cyclo[C(CHCH3)CHCHCHCH](g) ten times faster both ways raises the growth a few cycles later from 0.12 to 0.43, the most of 25 tried that pile up no residue, but that gain fades. Over the last 20 of 200 more cycles the mean growth is 0.0045 with that haste, and 0.015 without. No other step was followed so long."}}, "RPBE": {"outcomes": {"50 to 225 °C": "no growth of Ni2Si", "250 to 650 °C": "no growth of Ni2Si, with solid C favoured"}, "°C": [100, 150, 200, 250, 300, 350, 400], "Ni in a cycle": [0, 0, 0, 0, 0, 0, 0], "Si in a cycle": [0, 0, 0, 0, 0, 0, 0], "Ni from the precursor alone, with no sink for its carbon": [0, 0, 0, 0, 0, 0, 0], "Ni from the precursor alone, if its residues can form solids, and its carbon graphite, with no barrier": [0, 0, 0, 0, 0, 0, 0], "C left in broken ligands by its first dose": [0, 0, 0, 0, 0, 0, 0], "at_400_°C_where_the_cycles_give_no_growth": {"left_on_each_nm2": {"Si*": 16, "C2*": 2.1, "cyclo[CCCHCHCH]*": 0.46}, "most_limiting_step": "Ni(EtCp)2* → Ni(cyclo[C(CHCH3)CHCHCHCH])(EtCp)* + H*, in the dose and purge of Ni(EtCp)2. Its barrier on the bare face is 0.57 eV. Made ten times faster both ways, it raises the growth a few cycles later from 2.1e-06 to 2.1e-05, the most of 24 tried that pile up no residue. Over the last 20 of 200 more cycles the mean growth is 2.1e-05 with that haste, and 2.1e-06 without."}}, "rev-vdW-DF2, if every adsorbate crowds every other": {"50 to 175 °C": "no growth of Ni2Si", "200 °C": "no growth of Ni2Si, with solid C favoured", "225 to 425 °C": "no growth of Ni2Si", "450 to 550 °C": "no growth of Ni2Si, with solid C favoured", "575 to 625 °C": "no growth of Ni2Si, with solid C favoured; the precursor by itself deposits more if its residues can form Ni3C (which is unstable to its elements at 300 °C, and so stands for an impure film)", "650 °C": "no growth of Ni2Si; the precursor by itself deposits more if its residues can form Ni3C (which is unstable to its elements at 300 °C, and so stands for an impure film)"}}, "one_simulated_cycle": {"about": "The mean of the last 44 of the 100 cycles, which swing, of rev-vdW-DF2's simulation at 600 °C, on each nm². Only the largest amounts are given.", "doses": [{"dose": "Ni(EtCp)2", "gases_given_off_less_taken_up": {"H2(g)": 2.3, "cyclo[C(CCH2)CHCHCHCH](g)": 1.5, "Ni(EtCp)2(g)": -0.83, "C2H2(g)": 0.38, "cyclo[C(CHCH3)CHCHCHCH](g)": 0.018}, "left_after_its_purge": {"Si*": 16, "C2*": 6.4, "cyclo[CCCHCHCH]*": 0.71}, "change_in_solids": {"NiSi(s)": 0.47, "NiSi2(s)": -0.23, "Ni3Si2(s)": 0.14, "Ni2Si(s)": 0.079}}, {"dose": "SiH3CH3", "gases_given_off_less_taken_up": {"H2(g)": 3.0, "SiH3CH3(g)": -1.6, "CH3(g)": 1.1, "C2H2(g)": 0.15, "CH4(g)": 0.07, "cyclo[C(CCH2)CHCHCHCH](g)": 0.033, "CH3CCH(g)": 0.018}, "left_after_its_purge": {"Si*": 16, "C2*": 6.6, "cyclo[CCCHCHCH]*": 0.62}, "change_in_solids": {"NiSi2(s)": 1.1, "NiSi(s)": -0.47, "Ni3Si2(s)": -0.14, "Ni2Si(s)": -0.079}}]}, "simulated_window_up_to_400_°C": {"rev-vdW-DF2": "none", "r²SCAN+rVV10": "none", "optB88-vdW": "none", "RPBE": "none", "agreement": "No functional has one.", "rev-vdW-DF2, if every adsorbate crowds every other": "none"}}